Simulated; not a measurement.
{"formula": "CuNb3O8", "space_group": "P2_1/c", "property": "the gap in a hybrid whose share of exact exchange follows the crystal's screening", "method": {"name": "a dielectric-dependent hybrid, starting from the crystal as relaxed in r²SCAN", "program": "dft", "run_in": "DD-r²SCANH with spin–orbit coupling", "in_general": "DD-r²SCANH is r²SCAN with a share 1/ε∞ of exact exchange at every range. Elements beyond Ni bring spin–orbit coupling, except beside some lanthanides. Zero-point motion, narrowing wide gaps by up to 1 eV, is omitted. Allowing for both, over 39 solids (Riemelmoser et al., 2026, Nat. Commun. 17, 8323) its mean error was 0.1 eV for gaps under 4.5 eV and 0.4 above. HSE06 rivals it only below 2 eV. The DFT code gives the permittivity and the levels, and our own scripts find the band edges among them.", "caveats": ["This hybrid has no fitted number, but its authors chose r²SCAN as its base by agreement with measured band gaps, and this crystal may have been among those compared."]}, "notes": ["The DFT code calculated the crystal as relaxed in r²SCAN, with no atom moved, in the dielectric-dependent hybrid DD-r²SCANH, which here is r²SCAN with 11.6% exact exchange at every range."], "values": {"band_gap_by_DD-r²SCANH_in_eV": 1.57, "excess_of_the_least_direct_gap_over_the_band_gap_by_DD-r²SCANH_in_eV": 0.08, "electronic_permittivity_by_r²SCAN": 8.6}, "structure": {"cell": {"a": 7.523, "b": 5.047, "c": 15.314, "beta": 107.35}, "sites": [["Cu", "4e", 0.2409, 0.244, 0.0801], ["Nb", "4e", 0.0164, 0.7448, 0.1645], ["Nb", "4e", 0.2478, 0.7494, 0.4242], ["Nb", "4e", 0.4911, 0.2378, 0.3324], ["O", "4e", 0.0032, 0.0692, 0.0987], ["O", "4e", 0.0849, 0.581, 0.7844], ["O", "4e", 0.1475, 0.0734, 0.4527], ["O", "4e", 0.2349, 0.6025, 0.1549], ["O", "4e", 0.2782, 0.0781, 0.8452], ["O", "4e", 0.3507, 0.6028, 0.5387], ["O", "4e", 0.416, 0.0724, 0.2182], ["O", "4e", 0.4585, 0.5737, 0.8995]], "relaxed_in": "r²SCAN", "starting_structure": "a calculated one from the Materials Project"}, "notes_on_the_results": {"notes": ["That share is the inverse of the electronic permittivity, which by perturbation theory in r²SCAN is 8.60, the mean of the principal values 7.68, 8.67 and 9.44.", "Band gap in DD-r²SCANH, with spin–orbit coupling: 1.57 eV, indirect, from the zone-boundary point k = (0.5, 0.5, −0.5) to a point near k = (0, 0.26, 0). The least direct gap is 1.64 eV, at a point near k = (0, 0.36, 0). Without the coupling the band gap is 1.58 eV. The change that the coupling makes was found on a coarser k-mesh. Here k is in the reciprocal axes of the conventional cell."]}, "run_times": {"this_calculation": ["r²SCAN DFPT permittivity and Born charges with their ground state (48 atoms, 48 k-points, further k-points of its own for the field's response): 6.0 min on 16 vCPUs (Intel Xeon).", "r²SCAN-based global hybrid single point (48 atoms, 32 k-points): 5.5 min on 32 vCPUs (AMD EPYC).", "r²SCAN-based global hybrid single point (48 atoms, 8 k-points): 86 s on 16 vCPUs (AMD EPYC).", "r²SCAN-based global hybrid single point with band energies (48 atoms, 32 k-points, bands at 6 k-points): 5.9 min on 32 vCPUs (AMD EPYC).", "r²SCAN-based global hybrid single point with band energies (48 atoms, 8 k-points, bands at 7 k-points): 7.5 min on 16 vCPUs (Intel Xeon).", "r²SCAN+SOC single point with band energies (48 atoms, 24 k-points, with a search for the band edges over many further k-points): 38 s on 16 vCPUs (AMD EPYC).", "r²SCAN-based global hybrid+SOC single point with band energies (48 atoms, 8 k-points, bands at 2 k-points): 4.5 h on 8 vCPUs (Intel Xeon).", "Together these used 46 vCPU-hours."]}}